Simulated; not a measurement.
{"film": "amorphous In–Ga–Zn oxide (In:Ga:Zn = 1:3:2)", "defect": "one added H", "series": "Added H atoms in amorphous In–Ga–Zn oxide (In:Ga:Zn = 1:3:2), from site to site", "method": "Plane-wave PAW DFT in our DFT code, at the one k-point (¼, ¼, ¼) and at the film's own fixed lattice. r²SCAN found the structures, with the middle of a smooth cutoff at 330 eV in the searches and then at 540 eV. HSE06, DD-PBE0 and HISS are single points at those structures, at 510 eV. DD-PBE0 has 1/ε∞ = 0.294 of exact exchange, by the film's calculated ε∞, and HISS is a double range-separated hybrid. An even number of electrons was relaxed without spin, and then tested for a lower magnetic state in r²SCAN, but in the hybrids only at saddles with a narrow gap. \"HSE06, relaxed\" is no single point, but has each structure converged again in HSE06. At each charge DFT relaxed starting structures about the site, and for a full shell that stayed there a learned potential proposed more. The lowest form at the site was taken, which needn't be the lowest in the cell. Where hops were searched, it then settled, step by step, into any lower minimum that it reaches with its electrons kept, either over less than 0.2 eV or, if that minimum is no hop away, by a way no higher than its lowest hop. Values are for the settled form unless they say otherwise. H was searched throughout one sphere, of radius 3.5 Å about an O, so its forms lie at different places. At +1 it's a hydroxyl. At −1 it was searched as H⁻ on metal, and separately as a hydroxyl beside two electrons that metals trap within 4.2 Å of the H, and a level takes the lower of those in each method unless it says otherwise. That second search mostly began by drawing two metals together as the O between them made way. It had no learned potential, hops or settling, so how fast its form arises is unknown, and charge 0 wasn't started from it. A hop moves an O or H by over 1.5 Å to another site, or changes what an H is bonded to. It keeps any trapped electrons at every minimum and saddle on its way, and in r²SCAN has a barrier back of at least 0.15 eV. Its barrier is r²SCAN's highest saddle over the start, with no zero-point energy or correction for images. Where it has several, those within 0.1 eV of that one were tested too, and some lower ones, as where its prefactor is large. Its rate adds the waiting time over any of them that lengthens the wait by a quarter or more in some method. An untested one may still be the slowest. A rate is along that one way, and counts no time in any minimum but the start. A hop's end may fall further. A single hop may be undone, so these aren't the activation energies of diffusion. Climbing-image nudged elastic bands (NEBs) ran towards the likeliest neighbouring minima. A saddle was sought at each hump, and any that converged was relaxed down both sides, until saddles, or NEBs with no hump, joined the two ends, or a few rounds had run. The lowest hops found are given, with each sort of end in turn. Rates are from harmonic transition-state theory with quantum modes and no thermal expansion, times Skodje and Truhlar's tunnelling factor for a parabolic barrier. A prefactor is one saddle's rate divided by exp(−barrier/kT), so it includes the zero-point energy, which the barrier leaves out. Every method's rate has r²SCAN's prefactor, in which any other mode within 15 cm⁻¹ of zero counts as 15. The modes are the whole cell's, at the lower cutoff. Structures and charges are r²SCAN's. In, Ga and Zn count as bonded to O within 2.65, 2.35 and 2.5 Å, and to H within 2.45, 2.2 and 2.25. A bond to O is broken or made if it passes that by 0.15 Å on both sides. Coordinates are in Å from the O, the vacant site, the H or the middle of two H.", "film's_making": "The film is modelled by 8 cubic, periodic and stoichiometric cells of 168 atoms, with no surface and no hydrogen of their own. A learned potential cooled each from a melt, at 10 K/ps from 1,900 to 700 K, at no pressure. r²SCAN relaxed the cells to zero pressure, though a cube keeps a shear stress of about 1 GPa, and aged them: it put a vacancy (neutral, and +2) or a proton at each O, or a hydride beside each metal atom, relaxed, undid that and relaxed again, and kept any form that was over 0.04 eV lower with no O–O or metal–metal bond. A wider search can still find lower ones. A sputtered or ALD film isn't made so, and its structure may differ.", "known_errors": "At 34 sites r²SCAN's search was repeated with twice the effort and another seed. Of their 50 lowest barriers, 37 stayed within 0.05 eV. The rest moved by a median of 24%, and three several-fold, mostly as the defect began in another form. At the full cutoff and with opposite finite differences, 12 hops' r²SCAN prefactors moved by 0.08 of a decade (root mean square; 20%), but the harmonic approximation itself wasn't tested. Converged again in cells eight times as large, in r²SCAN at the lower cutoff, 61 barriers moved by 0.10 eV (root mean square; 12% of their mean), and most where the defect rearranges the film widely. Nine more had saddles whose filled level lay over r²SCAN's conduction edge or within 0.3 eV of it, and at least four of those ionised. Even with their electrons kept at the defect, the nine fell by 25% on average (17% in HSE06 at those structures), and two by over 75%. At the same structures, 31 r²SCAN barriers differed in VASP by 0.05 eV (root mean square; 6%). Against the RPA at the same structures, 36 barriers of defects with H were on average 12% lower in r²SCAN, and 7 to 8% in HSE06 and DD-PBE0, while HISS's scattered by 12%. For 24 of bare vacancies, the root mean square difference was 5% in HSE06 and DD-PBE0, 10% in r²SCAN and 14% in HISS. ", "lab_check": "We found no measurement of single hops in a film, or of H⁻'s, so only H⁺'s long-range diffusion was tested. For H⁺ in crystalline In₂O₃, HSE06's diffusivity at 450 °C was 6 times the measured one, within our bar of 30 times, but its activation energy was 44% (0.21 eV) too high, which misses our bar of 25%. In amorphous InGaZnO₄, HSE06's diffusivity (a geometric mean of eight cells) was off from four measured ones by a factor of 12 (from the logarithms' root mean square), within the bar of 30, being about 12 times too low at 100 °C and 19 times too high at 400. Its activation energy was 54% (0.44 eV) over the slope through those four, which misses the bar of 25%, and the other methods' were 46 to 68% over. The search was widened after the first comparison, in which HSE06 had a factor of 14 and 61%. The four are from one study, by way of a later paper's figure, of films rich in H whose ratio we took to be 1:1:1, and don't lie on one line: deuterium's slope up to 200 °C is 0.89 eV, and H's from 300 °C is 1.29. In crystalline ZnO, where we set no bar as measured slopes disagree, HSE06's diffusivity at 300 °C was about 85 times two measured ones, which traps may lower. Models of films' anneals and transistors' drift that were built on like calculations have missed their tests against measurements.", "cell": {"atoms": "In12 Ga36 Zn24 O96", "side_Å": 12.77, "film's_density_g/cm³": 5.48}, "site": "cell 6, site 142, an O that was chosen at random, apart from its cell's others", "charges": [{"charge": "+1", "start": {"hydrogen_is": "a hydroxyl", "hydrogen": [{"nearest_O_Å": 1.002, "next_O_Å": 1.68, "between_those_O_Å": 2.67, "nearest_O's_metals": "Ga at 1.88 Å (5 O), Zn at 1.96 Å (4 O)", "Bader_charge_e": 0.62}]}, "search": "20 relaxations at neighbouring places, 28 NEBs and 39 saddles", "hops": [{"hop": "the proton moves to another O", "saddles_on_the_way": 2, "H_moves_Å": [0.77], "film's_change": {"furthest_move": "Ga by 0.97 Å", "move_over_0.5_Å": "1 Ga", "bonds_broken": "1 Ga–O and 1 Zn–O", "bonds_made": "1 In–O and 1 Ga–O"}, "saddle": {"its_unstable_mode_moves_most": "H", "hydrogen": [{"nearest_O_Å": 1.106, "next_O_Å": 1.4, "between_those_O_Å": 2.5, "nearest_O's_metals": "Ga at 1.98 Å (5 O), Zn at 2.05 Å (4 O), Ga at 2.08 Å (5 O)", "Bader_charge_e": 0.62}], "atoms_within_3.5_Å_of_the_moving_H_xyz": "H 0.00 0.00 0.00; O -1.07 0.22 0.18; O 1.37 -0.23 -0.16; Zn 1.05 -1.65 -1.37; Zn -1.25 2.15 -0.48; Ga 2.03 -0.28 1.55; Ga -1.42 -0.25 2.18; O 0.49 -0.37 2.59; Ga -2.46 -0.62 -0.95; O -0.73 -1.49 -2.20; O 0.45 2.53 -1.29; O 1.75 1.81 1.63; Ga 1.84 2.52 -0.07; Zn 0.05 2.24 2.55", "imaginary_wavenumber_cm⁻¹": 209}, "end": {"hydrogen_is": "a hydroxyl", "hydrogen": [{"nearest_O_Å": 0.976, "next_O_Å": 2.04, "between_those_O_Å": 2.98, "nearest_O's_metals": "Ga at 1.98 Å (4 O), Zn at 2.10 Å (4 O), Ga at 2.20 Å (5 O)", "Bader_charge_e": 0.59}]}, "end_over_the_start_eV": {"r²SCAN": 0.02, "HSE06": 0.07, "DD-PBE0": 0.07, "HISS": 0.03, "HSE06, relaxed": 0.06}, "barrier_eV": {"r²SCAN": 0.27, "HSE06": 0.33, "DD-PBE0": 0.36, "HISS": 0.42, "HSE06, relaxed": 0.32}, "barrier's_range_across_methods": {"eV": 0.15, "percent_of_their_mean": 44}, "zero-point_change_eV": -0.1, "other_saddles_that_slow_it": [{"over_r²SCAN's_highest_eV": {"r²SCAN": -0.02, "HSE06": 0.01, "DD-PBE0": 0.01, "HISS": 0.0}, "imaginary_wavenumber_cm⁻¹": 74, "zero-point_change_eV": -0.05, "prefactor_THz": {"100 °C": 98.0, "250 °C": 92.0, "400 °C": 91.0}}], "rates": {"100 °C": {"prefactor_THz": 230.0, "log10_of_the_rate_per_second": {"r²SCAN": 10.3, "HSE06": 9.3, "DD-PBE0": 8.9, "HISS": 8.1, "HSE06, relaxed": 9.3}, "range_in_decades": 2.2, "H's_rate_over_D's": 1.4}, "250 °C": {"prefactor_THz": 110.0, "log10_of_the_rate_per_second": {"r²SCAN": 11.2, "HSE06": 10.5, "DD-PBE0": 10.2, "HISS": 9.6, "HSE06, relaxed": 10.5}, "range_in_decades": 1.5, "H's_rate_over_D's": 1.3}, "400 °C": {"prefactor_THz": 74.0, "log10_of_the_rate_per_second": {"r²SCAN": 11.6, "HSE06": 11.1, "DD-PBE0": 10.9, "HISS": 10.4, "HSE06, relaxed": 11.1}, "range_in_decades": 1.2, "H's_rate_over_D's": 1.3}}, "notes": ["Its rates, and H's over D's (in r²SCAN), count the other saddle given too, while the barrier and the prefactor beside them are those of r²SCAN's highest alone. A height over it is from single points at both saddles, as the search left them, with spin tested only at a narrow gap. Relaxed HSE06 takes HSE06's."]}, {"hop": "the proton moves to another O", "saddles_on_the_way": 2, "H_moves_Å": [3.81], "film's_change": {"furthest_move": "O by 0.77 Å", "move_over_0.5_Å": "2 O", "bonds_broken": "1 Ga–O", "bonds_made": "1 In–O and 3 Zn–O"}, "saddle": {"its_unstable_mode_moves_most": "H", "hydrogen": [{"nearest_O_Å": 1.03, "next_O_Å": 1.57, "between_those_O_Å": 2.44, "nearest_O's_metals": "Ga at 1.90 Å (4 O), Ga at 2.01 Å (5 O), In at 2.29 Å (5 O)", "Bader_charge_e": 0.63}], "atoms_within_3.5_Å_of_the_moving_H_xyz": "H 0.00 0.00 0.00; O 0.34 0.51 0.83; O -0.45 0.32 -1.47; Ga 0.87 1.96 -0.47; Ga -1.30 0.94 1.69; O -0.97 -2.09 1.43; Ga -2.23 0.78 -1.36; Zn -0.24 -1.36 -2.36; O -2.64 0.87 0.45; In 1.95 -0.33 2.22; Zn 0.58 -2.96 0.40; O 2.29 1.41 -1.45; O -0.70 -2.92 -1.09; O 2.18 -2.08 1.20; O -0.28 3.09 -1.32; O 1.64 2.91 0.99", "imaginary_wavenumber_cm⁻¹": 134}, "end": {"hydrogen_is": "a hydroxyl", "hydrogen": [{"nearest_O_Å": 0.988, "next_O_Å": 1.69, "between_those_O_Å": 2.63, "nearest_O's_metals": "Ga at 1.88 Å (4 O), Zn at 1.93 Å (4 O)", "Bader_charge_e": 0.62}]}, "end_over_the_start_eV": {"r²SCAN": 0.29, "HSE06": 0.27, "DD-PBE0": 0.25, "HISS": 0.2, "HSE06, relaxed": 0.28}, "barrier_eV": {"r²SCAN": 0.88, "HSE06": 0.89, "DD-PBE0": 0.9, "HISS": 0.95, "HSE06, relaxed": 0.9}, "barrier's_range_across_methods": {"eV": 0.07, "percent_of_their_mean": 8}, "zero-point_change_eV": -0.04, "other_saddles_that_slow_it": [{"over_r²SCAN's_highest_eV": {"r²SCAN": -0.07, "HSE06": -0.04, "DD-PBE0": -0.03, "HISS": 0.01}, "imaginary_wavenumber_cm⁻¹": 531, "zero-point_change_eV": -0.1, "prefactor_THz": {"100 °C": 27.0, "250 °C": 12.0, "400 °C": 7.8}}], "rates": {"100 °C": {"prefactor_THz": 4.8, "log10_of_the_rate_per_second": {"r²SCAN": 0.8, "HSE06": 0.6, "DD-PBE0": 0.5, "HISS": -0.2, "HSE06, relaxed": 0.6}, "range_in_decades": 1.0, "H's_rate_over_D's": 1.4}, "250 °C": {"prefactor_THz": 3.7, "log10_of_the_rate_per_second": {"r²SCAN": 4.1, "HSE06": 3.9, "DD-PBE0": 3.8, "HISS": 3.3, "HSE06, relaxed": 3.9}, "range_in_decades": 0.8, "H's_rate_over_D's": 1.3}, "400 °C": {"prefactor_THz": 3.2, "log10_of_the_rate_per_second": {"r²SCAN": 5.9, "HSE06": 5.7, "DD-PBE0": 5.7, "HISS": 5.3, "HSE06, relaxed": 5.7}, "range_in_decades": 0.6, "H's_rate_over_D's": 1.3}}, "notes": ["Its rates, and H's over D's (in r²SCAN), count the other saddle given too, while the barrier and the prefactor beside them are those of r²SCAN's highest alone. A height over it is from single points at both saddles, as the search left them, with spin tested only at a narrow gap. Relaxed HSE06 takes HSE06's."]}, {"hop": "the proton moves to another O", "saddles_on_the_way": 2, "H_moves_Å": [3.01], "film's_change": {"furthest_move": "Zn by 1.11 Å", "move_over_0.5_Å": "1 Zn, 1 Ga and 3 O", "bonds_broken": "1 Ga–O and 2 Zn–O", "bonds_made": "1 In–O, 1 Ga–O and 4 Zn–O"}, "saddle": {"its_unstable_mode_moves_most": "H", "hydrogen": [{"nearest_O_Å": 1.136, "next_O_Å": 1.34, "between_those_O_Å": 2.47, "nearest_O's_metals": "Ga at 2.01 Å (5 O), Ga at 2.04 Å (4 O), Zn at 2.06 Å (4 O)", "Bader_charge_e": 0.62}], "atoms_within_3.5_Å_of_the_moving_H_xyz": "H 0.00 0.00 0.00; O -0.32 0.24 1.06; O 0.46 -0.39 -1.20; Zn 1.83 -0.99 -0.05; Zn -1.88 -1.06 0.71; Ga -0.33 2.28 1.15; O -2.12 -1.12 -1.26; O 1.33 2.51 0.46; Ga -0.22 -1.80 -2.38; Zn 0.73 0.95 -2.75; Ga 0.01 0.05 3.03; O -1.74 2.70 0.07; O -1.16 -2.91 0.92; O 1.87 -2.35 1.40; O 3.19 -0.03 0.98", "imaginary_wavenumber_cm⁻¹": 502}, "end": {"hydrogen_is": "a hydroxyl", "hydrogen": [{"nearest_O_Å": 1.002, "next_O_Å": 1.63, "between_those_O_Å": 2.6, "nearest_O's_metals": "Ga at 1.95 Å (4 O), Zn at 2.00 Å (5 O), Zn at 2.22 Å (4 O)", "Bader_charge_e": 0.62}]}, "end_over_the_start_eV": {"r²SCAN": -0.04, "HSE06": 0.01, "DD-PBE0": 0.03, "HISS": 0.04, "HSE06, relaxed": 0.02}, "barrier_eV": {"r²SCAN": 0.95, "HSE06": 1.07, "DD-PBE0": 1.12, "HISS": 1.22, "HSE06, relaxed": 1.07}, "barrier's_range_across_methods": {"eV": 0.27, "percent_of_their_mean": 25}, "zero-point_change_eV": -0.16, "rates": {"100 °C": {"prefactor_THz": 830.0, "log10_of_the_rate_per_second": {"r²SCAN": 2.1, "HSE06": 0.5, "DD-PBE0": -0.2, "HISS": -1.5, "HSE06, relaxed": 0.5}, "range_in_decades": 3.6, "H's_rate_over_D's": 3.1}, "250 °C": {"prefactor_THz": 270.0, "log10_of_the_rate_per_second": {"r²SCAN": 5.3, "HSE06": 4.2, "DD-PBE0": 3.7, "HISS": 2.7, "HSE06, relaxed": 4.1}, "range_in_decades": 2.6, "H's_rate_over_D's": 2.2}, "400 °C": {"prefactor_THz": 150.0, "log10_of_the_rate_per_second": {"r²SCAN": 7.1, "HSE06": 6.2, "DD-PBE0": 5.8, "HISS": 5.1, "HSE06, relaxed": 6.2}, "range_in_decades": 2.0, "H's_rate_over_D's": 1.9}}}]}, {"charge": "−1", "start": {"hydrogen_is": "H on metal", "hydrogen": [{"nearest_O_Å": 2.402, "its_metals": "Zn at 1.68 Å (3 O), Zn at 1.72 Å (4 O)", "Bader_charge_e": -0.45}]}, "search": "22 relaxations at neighbouring places, 16 NEBs and 19 saddles", "ionising": "It can give electrons to the conduction band, as it becomes a hydroxyl. In r²SCAN the lowest such way found has its top 1.50 eV over the start. That is only an upper bound, and has no rate, since the band lies well over its true edge at this k-point.", "hops": [{"hop": "H moves among the metals", "saddles_on_the_way": 2, "H_moves_Å": [2.9], "film's_change": {"furthest_move": "Zn by 0.88 Å", "move_over_0.5_Å": "1 Zn and 1 O", "bonds_broken": "1 Ga–O", "bonds_made": "2 Zn–O"}, "saddle": {"its_unstable_mode_moves_most": "H", "hydrogen": [{"nearest_O_Å": 2.332, "its_metals": "Ga at 1.76 Å (4 O), Ga at 2.19 Å (4 O)", "Bader_charge_e": -0.5}], "atoms_within_3.5_Å_of_the_moving_H_xyz": "H 0.00 0.00 0.00; Ga 0.27 -1.73 0.17; Ga 2.08 0.51 0.43; O 1.99 -1.13 -0.45; O -1.28 -1.60 1.22; Zn 1.00 -0.80 -2.24; In -2.10 0.69 -1.45; O -0.21 0.62 -2.66; O 1.63 2.21 -0.12; O -2.63 0.95 0.62; O 1.90 0.35 2.28; O 0.12 -2.58 -1.67; Zn 0.23 0.24 3.27; O -2.56 -1.35 -1.58; O -1.56 2.75 -1.17; In 0.47 2.68 -2.00; O 0.74 -3.09 1.45", "imaginary_wavenumber_cm⁻¹": 179}, "end": {"hydrogen_is": "H on metal", "hydrogen": [{"nearest_O_Å": 2.363, "its_metals": "Ga at 1.83 Å (4 O), In at 1.94 Å (5 O)", "Bader_charge_e": -0.49}]}, "end_over_the_start_eV": {"r²SCAN": 0.44, "HSE06": 0.47, "DD-PBE0": 0.51, "HISS": 0.66, "HSE06, relaxed": 0.46}, "barrier_eV": {"r²SCAN": 0.59, "HSE06": 0.64, "DD-PBE0": 0.69, "HISS": 0.88, "HSE06, relaxed": 0.64}, "barrier's_range_across_methods": {"eV": 0.29, "percent_of_their_mean": 42}, "zero-point_change_eV": -0.09, "rates": {"100 °C": {"prefactor_THz": 77.0, "log10_of_the_rate_per_second": {"r²SCAN": 5.9, "HSE06": 5.2, "DD-PBE0": 4.5, "HISS": 2.0, "HSE06, relaxed": 5.2}, "range_in_decades": 3.9, "H's_rate_over_D's": 1.4}, "250 °C": {"prefactor_THz": 46.0, "log10_of_the_rate_per_second": {"r²SCAN": 8.0, "HSE06": 7.5, "DD-PBE0": 7.0, "HISS": 5.2, "HSE06, relaxed": 7.5}, "range_in_decades": 2.8, "H's_rate_over_D's": 1.3}, "400 °C": {"prefactor_THz": 36.0, "log10_of_the_rate_per_second": {"r²SCAN": 9.1, "HSE06": 8.7, "DD-PBE0": 8.4, "HISS": 6.9, "HSE06, relaxed": 8.7}, "range_in_decades": 2.2, "H's_rate_over_D's": 1.2}}}, {"hop": "H moves among the metals", "saddles_on_the_way": 1, "H_moves_Å": [3.73], "film's_change": {"furthest_move": "Zn by 0.89 Å", "move_over_0.5_Å": "1 Zn", "bonds_broken": "1 Ga–O", "bonds_made": "1 Zn–O"}, "saddle": {"its_unstable_mode_moves_most": "H", "hydrogen": [{"nearest_O_Å": 2.351, "its_metals": "Ga at 1.72 Å (4 O)", "Bader_charge_e": -0.49}], "atoms_within_3.5_Å_of_the_moving_H_xyz": "H 0.00 0.00 0.00; Ga -0.77 -0.96 -1.20; Ga 2.21 0.01 -0.28; O -1.26 -1.95 0.36; O 1.41 1.28 -1.40; Ga 0.25 -2.02 1.38; O 1.92 -1.54 0.77; O 0.90 -1.18 -2.14; O -1.58 0.51 -2.02; Zn -1.81 1.91 -0.79; O 0.50 1.06 2.52; O -1.57 2.48 1.07; Ga 0.84 0.52 -3.03; Ga -1.26 1.47 2.56; O 3.15 1.01 1.08", "imaginary_wavenumber_cm⁻¹": 90}, "end": {"hydrogen_is": "H on metal", "hydrogen": [{"nearest_O_Å": 2.334, "its_metals": "Ga at 1.74 Å (4 O), Ga at 1.85 Å (4 O)", "Bader_charge_e": -0.48}]}, "end_over_the_start_eV": {"r²SCAN": 0.74, "HSE06": 0.71, "DD-PBE0": 0.73, "HISS": 0.79, "HSE06, relaxed": 0.71}, "barrier_eV": {"r²SCAN": 0.9, "HSE06": 0.9, "DD-PBE0": 0.93, "HISS": 1.02, "HSE06, relaxed": 0.9}, "barrier's_range_across_methods": {"eV": 0.12, "percent_of_their_mean": 13}, "zero-point_change_eV": -0.04, "rates": {"100 °C": {"prefactor_THz": 57.0, "log10_of_the_rate_per_second": {"r²SCAN": 1.6, "HSE06": 1.5, "DD-PBE0": 1.2, "HISS": -0.1, "HSE06, relaxed": 1.6}, "range_in_decades": 1.7, "H's_rate_over_D's": 1.2}, "250 °C": {"prefactor_THz": 46.0, "log10_of_the_rate_per_second": {"r²SCAN": 5.0, "HSE06": 5.0, "DD-PBE0": 4.7, "HISS": 3.8, "HSE06, relaxed": 5.0}, "range_in_decades": 1.2, "H's_rate_over_D's": 1.1}, "400 °C": {"prefactor_THz": 42.0, "log10_of_the_rate_per_second": {"r²SCAN": 6.9, "HSE06": 6.9, "DD-PBE0": 6.7, "HISS": 6.0, "HSE06, relaxed": 6.9}, "range_in_decades": 0.9, "H's_rate_over_D's": 1.1}}}]}], "note_on_the_runs": "A run of rough relaxations has up to four, with the time of all and the steps of the longest.", "run_times": ["rough r²SCAN relaxations of a search, in our DFT code, 11 runs (169 atoms): 108 to 594 s each on 8 vCPUs (AMD EPYC, Intel Xeon).", "rough r²SCAN bands, with their saddles and descents, in our DFT code, 44 runs (169 atoms): 169 to 2,332 s each on 8 vCPUs (AMD EPYC).", "r²SCAN saddle search and single point, in our DFT code, 6 runs (169 atoms): 197 to 322 s each on 8 vCPUs (AMD EPYC).", "single points in HSE06, DD-PBE0, HISS, with the search for lower states, in our DFT code, 9 runs (169 atoms): 37 to 71 s each on one H200.", "HSE06 saddle search and single point, in our DFT code, 5 runs (169 atoms): 26 to 32 s each on one H200.", "r²SCAN relaxation and single point, in our DFT code, 5 runs (169 atoms): 187 to 322 s each on 8 vCPUs (AMD EPYC).", "HSE06 relaxation and single point, in our DFT code, 4 runs (169 atoms): 19 to 26 s each on one H200.", "the whole cell's rough r²SCAN force constants, by finite differences, in our DFT code, 7 runs (169 atoms): 170 to 195 s each on one H200.", "HSE06 relaxation and single point, in our DFT code (169 atoms): 22 s on one H100.", "single points in HSE06, DD-PBE0, HISS, with the search for lower states, in our DFT code (169 atoms): 46 s on one H100.", "the whole cell's rough r²SCAN force constants, by finite differences, in our DFT code, 2 runs (169 atoms): 178 to 187 s each on one H100.", "single points in r²SCAN, HSE06, DD-PBE0, HISS, with the search for lower states, in our DFT code, 4 runs (169 atoms): 40 to 53 s each on one H100."]}